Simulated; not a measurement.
{"formula": "SrZn2GaSi", "space_group": "Imm2", "property": "orbital make-up of the electronic states", "method": {"name": "r²SCAN, with Löwdin's projections of the states", "program": "our DFT code", "known_error": "In our tests on 61 crystals, our DFT code and VASP agreed within 0.05 eV on a centre and 1 point on a share nine times in ten, but another choice of orbitals often changes a share by 10 to 60% of itself, and typically moves a centre by 0.1 eV, or by 0.3 for an early metal's d and 0.7 for a metal's p."}, "notes": ["Our DFT code projects the states on free atoms' orbitals, made orthogonal by Löwdin's method, and our own script averages over energy, so counts and shares are approximate.", "A shell's centre is the mean energy of the middle 80% of its filled states, over all its element's atoms, and its marks are the means around their 10% and 90% points. Its count includes its share of the bonds, so a formally empty shell has one too.", "In our tests against measurement (in arXiv:1505.05245 and arXiv:2007.11150), r²SCAN put the d states of Zn and Cd 1.6 to 3.2 eV too high.", "Energies are from the Fermi level, and states are counted down to −17 eV. A shell may have gaps between its marks, so its centre is a mean and needn't be a level. Weight in a distant band can pull a mark far out, and the centre too.", "Densities of states are of both spins, and are converged to about 5%, except beside narrow peaks and in dips. Those at the Fermi level are averaged over about 0.1 eV, so beside a steep edge they take in its tail.", "The rest of the states lies in shells that aren't named, such as most elements' outer s, or in no orbital, as between the atoms. Most metals' empty p shells aren't projected on, so their neighbours' counts and shares take in part of that weight.", "The empty d shell of Sr is projected on for the shares, and not for the counts.", "The d shell of Sr is wide enough to take in part of the neighbours' states, so its weight at the Fermi level can be too high."], "values": {"filled_shells": {"Zn 3d": {"electrons_per_atom": 10.0, "centre_eV": -7.67, "lower_mark_eV": -8.0, "upper_mark_eV": -7.2}, "Ga 4s": {"electrons_per_atom": 1.4, "centre_eV": -6.58, "lower_mark_eV": -10.0, "upper_mark_eV": -1.9}, "Ga 4p": {"electrons_per_atom": 2.8, "centre_eV": -3.48, "lower_mark_eV": -8.1, "upper_mark_eV": -0.9}, "Si 3p": {"electrons_per_atom": 3.6, "centre_eV": -3.04, "lower_mark_eV": -6.7, "upper_mark_eV": -0.9}}, "states_at_the_fermi_level_per_eV_per_atom": 0.2, "mean_states_per_eV_per_atom_in_ranges_from_the_fermi_level": {"−1.5 to 0 eV": 0.32, "−0.3 to 0 eV": 0.23, "0 to 0.3 eV": 0.2, "0 to 1.5 eV": 0.27}, "shares_at_the_fermi_level_percent": {"Sr 4d": 26, "Ga 4p": 22, "Si 3p": 19, "Ga 4s": 4, "Zn 3d": 2, "the rest": 28}, "states_at_the_fermi_level_per_eV_per_atom_of_its_element": {"Sr 4d": 0.26, "Zn 3d": 0.008, "Ga 4s": 0.038, "Ga 4p": 0.22, "Si 3p": 0.19}}, "structure": {"cell": {"a": 4.194, "b": 4.286, "c": 10.843}, "sites": [["Sr", "2a", 0, 0, 0], ["Zn", "2a", 0, 0, 0.3852], ["Zn", "2b", 0, 0.5, 0.7484], ["Ga", "2b", 0, 0.5, 0.2531], ["Si", "2a", 0, 0, 0.6139]], "relaxed_in": "r²SCAN", "starting_structure": "a calculated one from the Alexandria database"}, "ground_state": {"method": "r²SCAN", "program": "our DFT code", "energy_above_hull_meV_per_atom": 31, "magnetic_order": "none"}, "notes_on_the_results": {"notes": ["Within 1.5 eV of the Fermi level the density of states, per eV and atom and averaged over about 0.1 eV, is highest (0.54) at +1.45 eV. Within 1.5 eV of the Fermi level it is lowest (0.19) at +0.10 eV.", "The remaining notes are on the crystal's structure and ground state.", "The crystal lies 31 meV per atom above another structure of this formula, one from OQMD in space group I4mm."]}, "run_times": {"this_property": ["Our DFT code, r²SCAN single point with density of states, 2 runs (5 atoms, 9×9×9 k-mesh, 17×17×17 k-mesh for the density of states): 26 to 34 s each on 16 vCPUs.", "Of these, the runs added for the analysis of the shells (methods run: r²SCAN) used 6.9 vCPU-minutes.", "Of these, the runs added for the analysis of the Fermi level (methods run: r²SCAN) used 9.1 vCPU-minutes.", "A calculation may also rest on runs that weren't added for it."]}}